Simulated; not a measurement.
{"formula": "CrTeS4", "space_group": "P2/m", "property": "lattice thermal conductivity", "of": {"temperature_K": 300}, "method": {"name": "the phonons' Boltzmann equation with three-phonon, four-phonon and isotope scattering but none by electrons or spins, and wave-like tunnelling between branches, on forces from r²SCAN+rVV10", "program": "The DFT code, phono3py 4.13 and FourPhonon 1.3, with our own scripts for the force constants", "known_error": "In our test of r²SCAN+rVV10 near 300 K on 14 crystals of layers or chains, and none of molecules, it was typically a factor of 1.4 from the measured value, and mostly too high. None of those was a metal or a magnet, or held hydrogen."}, "notes": ["The conductivity is a mean over directions, for the perfect lattice as it is at 0 K, whether or not that survives to this temperature.", "The force constants were fitted to the forces in 118 randomly displaced supercells, without the long-range forces of Born charges, which need a gap.", "Across weak bonds the value is the least sure: in three layered crystals, other random supercells moved it by 11 to 24%, and the ratio of the best direction to the worst by up to 37%.", "The forces are those of the antiferromagnetic state that was calculated, at 0 K. Heat that the spins carry is left out, and so is their scattering of phonons. That scattering would lower the lattice's part, above all where the spins are disordered.", "The strongest bonds set the cubic forces' share, which says little of a loosely held atom.", "The carriers' medians are weighted by the heat that each mode carries, and that of the free path needn't be the product of the other two. These medians follow whichever modes still carry the heat, so more scattering can raise them.", "The carriers' speed along a direction is only its part that way, and the figures that name no direction are of the mean.", "Branches are counted from the lowest at each wavevector.", "The phonons' mesh has 2,057 wavevectors, and a listed mode's share of the heat is that of all its equivalent wavevectors together. The modes nearest Γ also stand for the longer waves that the mesh misses, so their shares, and those of the lowest frequencies, depend on the mesh.", "Tunnelling between branches is in the conductivity, and is left out of the shares of the heat and of the medians.", "The grains' walls are taken to scatter every phonon. The values by axis within one grain include tunnelling.", "The crystal is taken as perfectly ordered, and any mixing of its elements on one kind of site, as in a solid solution, would usually lower the conductivity, and greatly if their masses differ widely.", "An element's sites are numbered in the order in which the structure lists them.", "The heat capacity and the diffusivity too are the vibrations' alone.", "The supercells' electrons are smeared by 0.2 eV, which weakens any anomaly that comes from the Fermi surface.", "Wavevectors q are in the reciprocal axes of the conventional cell.", "The values leave out spin–orbit coupling.", "The remaining notes are on the crystal's structure and ground state.", "r²SCAN+rVV10 can give a metal moments that are too large, or that the real one lacks, and can choose the wrong order."], "caution": "The crystal's structure or ground state is in some doubt; see the notes after the results.", "structure": {"cell": {"a": 6.225, "b": 3.571, "c": 5.688, "beta": 91.7}, "sites": [["Cr", "1a", 0, 0, 0], ["Te", "1e", 0.5, 0.5, 0], ["S", "2m", 0.3134, 0, 0.2528], ["S", "2n", 0.1441, 0.5, 0.7661]], "relaxed_in": "r²SCAN+rVV10", "starting_structure": "a calculated one from the Alexandria database"}, "values": {"conductivity_W_per_m_K": 12, "conductivity_by_axis_W_per_m_K": {"a": 15, "b": 20, "c": 2.2}, "isotopically_pure_conductivity_W_per_m_K": 13, "conductivity_in_100_nm_grains_W_per_m_K": 7.1, "conductivity_by_axis_within_one_100_nm_grain_W_per_m_K": {"a": 7.8, "b": 12, "c": 0.95}, "frequency_below_which_heat_is_carried_in_100_nm_grains_cm-1": {"50%": 86, "90%": 183}, "percent_of_heat_by_the_lowest_three_branches_in_100_nm_grains": 67, "lattice_thermal_diffusivity_mm2_per_s": 6.9, "isochoric_heat_capacity_MJ_per_m3_K": 1.78, "heat_carriers": {"median_free_path_nm": 60, "median_speed_km_per_s": 3.1, "median_lifetime_ps": 17, "percent_of_heat_capacity_that_carries_half_the_heat": 2.0}, "heat_carriers_along_the_best_direction": {"median_speed_km_per_s": 2.7, "median_lifetime_ps": 14, "percent_of_heat_capacity_that_carries_half_the_heat": 2.0}, "heat_carriers_along_the_worst_direction": {"median_speed_km_per_s": 1.5, "median_lifetime_ps": 66, "percent_of_heat_capacity_that_carries_half_the_heat": 0.1}, "frequency_below_which_heat_is_carried_cm-1": {"50%": 64, "90%": 148}, "percent_of_heat_by_frequency_cm-1": {"0 to 20": 7, "20 to 40": 22, "40 to 60": 19, "60 to 80": 15, "80 to 100": 10, "100 to 120": 9, "120 to 140": 8, "140 to 160": 3, "160 to 180": 1, "180 to 200": 1, "over 200": 5}, "percent_of_heat_by_branch": {"1": 15, "2": 24, "3": 38, "4": 8, "5": 8, "6": 1, "7 to 18": 5}, "modes_that_carry_the_most_heat": [{"branch": 3, "at": "q = (0, 1/17, 1/11)", "equivalent_wavevectors": 4, "frequency_cm-1": 34, "speed_km_per_s": 5.5, "lifetime_ps": 72, "percent_of_heat": 1.9}, {"branch": 3, "at": "q = (0, 1/17, 0)", "equivalent_wavevectors": 2, "frequency_cm-1": 32, "speed_km_per_s": 5.8, "lifetime_ps": 86, "percent_of_heat": 1.6}, {"branch": 3, "at": "q = (1/11, 0, 0)", "equivalent_wavevectors": 2, "frequency_cm-1": 31, "speed_km_per_s": 6.2, "lifetime_ps": 87, "percent_of_heat": 1.5}, {"branch": 3, "at": "q = (1/11, 0, −1/11)", "equivalent_wavevectors": 2, "frequency_cm-1": 31, "speed_km_per_s": 5.7, "lifetime_ps": 98, "percent_of_heat": 1.4}, {"branch": 3, "at": "q = (1/11, 1/17, 0)", "equivalent_wavevectors": 4, "frequency_cm-1": 45, "speed_km_per_s": 5.9, "lifetime_ps": 43, "percent_of_heat": 1.3}, {"branch": 3, "at": "q = (0, 0, 1/11)", "equivalent_wavevectors": 2, "frequency_cm-1": 14, "speed_km_per_s": 2.6, "lifetime_ps": 360, "percent_of_heat": 1.3}, {"branch": 3, "at": "q = (1/11, 1/17, 1/11)", "equivalent_wavevectors": 4, "frequency_cm-1": 46, "speed_km_per_s": 5.8, "lifetime_ps": 47, "percent_of_heat": 1.2}, {"branch": 2, "at": "q = (0, 1/17, 1/11)", "equivalent_wavevectors": 4, "frequency_cm-1": 24, "speed_km_per_s": 3.7, "lifetime_ps": 86, "percent_of_heat": 1.1}], "heat_capacity_weighted_anharmonic_linewidth_percent_of_frequency": 0.98, "cubic_forces_at_classical_thermal_displacements_percent_of_harmonic": 15, "four_phonon_percent_of_heat_carrying_phonons_scattering": 5, "tunnelling_percent_of_conductivity": 1}, "ground_state": {"method": "r²SCAN+rVV10", "program": "dft", "energy_above_hull_meV_per_atom": 48, "magnetic_order": "antiferromagnetic", "kind_of_order_is_decided_in_this_method": false}, "notes_on_the_results": {"notes": ["In r²SCAN+rVV10 the crystal has no gap, or one of under 0.1 eV. Heat that electrons carry, which is most of a good metal's, is left out, and so is their scattering of phonons. In our test, InAs, InSb and black phosphorus, whose calculated gaps are under 0.1 eV, came within 13% of their measured conductivities. Cu, TiC and θ-TaN came within 15% of the lattice's part in published calculations that have that scattering, but W was 4 times as high. Al was about 2 to 3.5 times as high as published even without it. TiN, HfN, TaC and NbC, which were checked for their high values, were 4 to 9 times as high as published lattice parts.", "The conductivity would be 5% higher without four-phonon scattering, and 5% lower in the relaxation-time approximation.", "Our own correction for the longest sound waves, which phono3py's mesh samples poorly, gives 8% of the conductivity.", "By the fitted force constants, the lowest optical mode at Γ is 108 cm⁻¹, moving the atoms mostly along b, with 54% of its kinetic energy on Te, 26% on S (24% on S2) and 19% on Cr; and the lowest mode of the waves that double the cell, at q = (0, 0, 1/2), is 27 cm⁻¹, moving the atoms mostly along b, with 51% of its kinetic energy on Te, 34% on S (17% on S1 and 17% on S2) and 15% on Cr. Under 40 cm⁻¹ the fit can be off by tens of cm⁻¹, and can hide a weak instability. A mode can be low because its atoms are heavy, so these shares needn't show which atom is held most loosely.", "A separate calculation of its harmonic spectrum, by frozen waves, found no imaginary mode at its own wavevectors.", "The remaining notes are on the crystal's structure and ground state.", "The magnetic order is undecided, since the lowest states are too close to rank with confidence.", "The ground state's bands, in r²SCAN+rVV10, touch or overlap only slightly, and that functional can close a real gap."]}, "run_times": {"this_property": ["Drawing of randomly displaced supercells: 1 s on 4 vCPUs (AMD EPYC).", "r²SCAN+rVV10 single point, 122 runs (spin-polarised): from 16 s (36 atoms, 24 k-points) to 2.7 min (60 atoms, 36 k-points) on 16 vCPUs, summing to 1.7 h.", "phono3py and FourPhonon, phonon Boltzmann transport with three-phonon scattering and randomly sampled four-phonon processes, after a fit of force constants to given forces (6 atoms, 2,057 three-phonon q-points): 6.6 min on 16 vCPUs (AMD EPYC).", "Together these used 30 vCPU-hours."]}}